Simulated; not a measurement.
{"material": "amorphous Be₀.₉Zr₀.₁O₁.₁ on GaN", "family": "amorphous insulators on GaN and silicon carbide", "design": {"channel": "GaN", "host": "Be", "guest": "Zr", "share": 0.1, "nitrogen": 0}, "what": "one periodic stack of amorphous Be₀.₉Zr₀.₁O₁.₁ and GaN(0001), with two interfaces", "formula": "Be63Ga120Zr7H18N120O86", "method": "Quenched from the melt with the learned potential PET-MAD, and partly relaxed in r²SCAN with the channel's inner planes held. The barriers use this stack's line-up, HSE06 edges for the channel, and dielectric-dependent PBE0 edges for the vibrating glass. The channel is two mirrored halves, whose backs are capped with hydrogen and face each other across a gap.", "check_against_measurements": {"summary": "Barriers for holes were compared with 18 photoemission values from three groups, mostly of simple oxides on GaN. A change of insulator within one group's values was 0.63 eV off, against 1.03 eV for predicting no change, but among the metal oxides alone it was hardly better than predicting no change. Barriers for electrons failed the same check (1.6 eV off, no better than no change), and oxynitrides, the interface's own dipole and the other properties are unchecked.", "properties": {"barrier for holes": {"bar": "missed, with an error in a change of 0.63 eV, where 0.5 was allowed and predicting no change gives 1.03", "least_change_taken_as_resolved": "0.65 eV"}}, "failed": {"barrier for electrons": "an error in a change of 1.63 eV, against a bar of 0.50 and 1.60 for predicting no change"}}, "known_limit": "Against 12 measured cases on GaN and SiC, ten of this method's conduction edges were within about 0.8 eV, as often high as low. MgO's was about 3 eV too low, and that of an oxide of Al and Ti 1.5 eV too high. So a change in the barrier for electrons between insulators was no better than predicting none.", "caveats": ["By our own rule, a cell is partly crystallised if its cations' strongest Bragg peak is over half a perfect crystal's. Glassy ones have 0.15 to 0.4 of it, and some lie between.", "The hybrid's gaps of these glasses can miss those of real films by about 2 eV either way. Silica's is 9.9 eV against a measured 8.9 (Afanas'ev and Stesmans, 2000), and MgO's barriers on GaN are 2.3 eV for holes and 0.1 for electrons, against a measured 1.2 and 2.8 (Supardan and colleagues, 2019)."], "quench_ps": 14.1, "partly_crystallised": false, "strongest_bragg_peak_of_the_cations": 0.145, "barriers_ev": {"electrons": 2.741, "holes": 1.712}, "r2scan_gap_at_one_k_point_ev": 2.366, "largest_force_left_ev_angstrom": 0.095, "structure_from_learned_potential": {"lattice_angstrom": [[9.567, 5.524, 0.0], [-9.567, 5.524, 0.0], [0.0, 0.0, 45.028]], "sites_fractional": [["Ga", 0.0007, 0.5, 0.6227], ["Ga", 0.1681, 0.834, 0.6196], ["Ga", 0.0028, 0.001, 0.6228], ["Ga", 0.1625, 0.3361, 0.6262], ["Ga", 0.3332, 0.6688, 0.6215], ["Ga", 0.3349, 0.1683, 0.6212], ["Ga", 0.4947, 0.5003, 0.624], ["Ga", 0.6653, 0.8318, 0.6212], ["Ga", 0.4964, 0.9937, 0.6211], ["Ga", 0.6764, 0.3302, 0.626], ["Ga", 0.8355, 0.6664, 0.6218], ["Ga", 0.8303, 0.1596, 0.6242], ["N", 0.1668, 0.6648, 0.6074], ["N", 0.3342, 0.0012, 0.6073], ["N", 0.1687, 0.1733, 0.6093], ["N", 0.3293, 0.4989, 0.6088], ["N", 0.4986, 0.831, 0.6069], ["N", 0.5072, 0.3367, 0.6115], ["N", 0.6661, 0.6628, 0.6093], ["N", 0.8342, 0.9963, 0.6085], ["N", 0.6641, 0.1608, 0.6093], ["N", 0.8323, 0.4976, 0.6084], ["N", 0.0012, 0.835, 0.6078], ["N", 0.9957, 0.33, 0.6099], ["Ga", 0.1665, 0.6657, 0.5647], ["Ga", 0.3337, 0.0002, 0.5645], ["Ga", 0.1667, 0.1683, 0.5658], ["Ga", 0.3323, 0.4992, 0.5657], ["Ga", 0.4996, 0.8329, 0.5644], ["Ga", 0.5024, 0.3347, 0.5665], ["Ga", 0.6665, 0.6658, 0.5656], ["Ga", 0.8337, 0.9999, 0.5654], ["Ga", 0.6669, 0.1665, 0.5658], ["Ga", 0.8329, 0.4991, 0.5655], ["Ga", 0.9998, 0.8339, 0.5649], ["Ga", 0.9999, 0.3328, 0.5662], ["N", 0.0, 0.5, 0.5512], ["N", 0.1667, 0.8333, 0.5512], ["N", 0.0, 0.0, 0.5512], ["N", 0.1667, 0.3333, 0.5512], ["N", 0.3333, 0.6667, 0.5512], ["N", 0.3333, 0.1667, 0.5512], ["N", 0.5, 0.5, 0.5512], ["N", 0.6667, 0.8333, 0.5512], ["N", 0.5, 0.0, 0.5512], ["N", 0.6667, 0.3333, 0.5512], ["N", 0.8333, 0.6667, 0.5512], ["N", 0.8333, 0.1667, 0.5512], ["Ga", 0.0, 0.5, 0.5078], ["Ga", 0.1667, 0.8333, 0.5078], ["Ga", 0.0, 0.0, 0.5078], ["Ga", 0.1667, 0.3333, 0.5078], ["Ga", 0.3333, 0.6667, 0.5078], ["Ga", 0.3333, 0.1667, 0.5078], ["Ga", 0.5, 0.5, 0.5078], ["Ga", 0.6667, 0.8333, 0.5078], ["Ga", 0.5, 0.0, 0.5078], ["Ga", 0.6667, 0.3333, 0.5078], ["Ga", 0.8333, 0.6667, 0.5078], ["Ga", 0.8333, 0.1667, 0.5078], ["N", 0.1667, 0.6667, 0.4935], ["N", 0.3333, 1.0, 0.4935], ["N", 0.1667, 0.1667, 0.4935], ["N", 0.3333, 0.5, 0.4935], ["N", 0.5, 0.8333, 0.4935], ["N", 0.5, 0.3333, 0.4935], ["N", 0.6667, 0.6667, 0.4935], ["N", 0.8333, 1.0, 0.4935], ["N", 0.6667, 0.1667, 0.4935], ["N", 0.8333, 0.5, 0.4935], ["N", 0.0, 0.8333, 0.4935], ["N", 1.0, 0.3333, 0.4935], ["Ga", 0.1667, 0.6667, 0.4501], ["Ga", 0.3333, 1.0, 0.4501], ["Ga", 0.1667, 0.1667, 0.4501], ["Ga", 0.3333, 0.5, 0.4501], ["Ga", 0.5, 0.8333, 0.4501], ["Ga", 0.5, 0.3333, 0.4501], ["Ga", 0.6667, 0.6667, 0.4501], ["Ga", 0.8333, 1.0, 0.4501], ["Ga", 0.6667, 0.1667, 0.4501], ["Ga", 0.8333, 0.5, 0.4501], ["Ga", 0.0, 0.8333, 0.4501], ["Ga", 1.0, 0.3333, 0.4501], ["N", 0.0, 0.5, 0.4359], ["N", 0.1667, 0.8333, 0.4359], ["N", 0.0, 0.0, 0.4359], ["N", 0.1667, 0.3333, 0.4359], ["N", 0.3333, 0.6667, 0.4359], ["N", 0.3333, 0.1667, 0.4359], ["N", 0.5, 0.5, 0.4359], ["N", 0.6667, 0.8333, 0.4359], ["N", 0.5, 0.0, 0.4359], ["N", 0.6667, 0.3333, 0.4359], ["N", 0.8333, 0.6667, 0.4359], ["N", 0.8333, 0.1667, 0.4359], ["Ga", 0.0, 0.5, 0.3924], ["Ga", 0.1667, 0.8333, 0.3924], ["Ga", 0.0, 0.0, 0.3924], ["Ga", 0.1667, 0.3333, 0.3924], ["Ga", 0.3333, 0.6667, 0.3924], ["Ga", 0.3333, 0.1667, 0.3924], ["Ga", 0.5, 0.5, 0.3924], ["Ga", 0.6667, 0.8333, 0.3924], ["Ga", 0.5, 0.0, 0.3924], ["Ga", 0.6667, 0.3333, 0.3924], ["Ga", 0.8333, 0.6667, 0.3924], ["Ga", 0.8333, 0.1667, 0.3924], ["N", 0.1667, 0.6667, 0.3782], ["N", 0.3333, 1.0, 0.3782], ["N", 0.1667, 0.1667, 0.3782], ["N", 0.3333, 0.5, 0.3782], ["N", 0.5, 0.8333, 0.3782], ["N", 0.5, 0.3333, 0.3782], ["N", 0.6667, 0.6667, 0.3782], ["N", 0.8333, 1.0, 0.3782], ["N", 0.6667, 0.1667, 0.3782], ["N", 0.8333, 0.5, 0.3782], ["N", 0.0, 0.8333, 0.3782], ["N", 1.0, 0.3333, 0.3782], ["H", 0.3333, 1.0, 0.3555], ["H", 0.1667, 0.1667, 0.3555], ["H", 0.3333, 0.5, 0.3555], ["H", 0.5, 0.8333, 0.3555], ["H", 0.6667, 0.6667, 0.3555], ["H", 0.6667, 0.1667, 0.3555], ["H", 0.8333, 0.5, 0.3555], ["H", 0.0, 0.8333, 0.3555], ["H", 1.0, 0.3333, 0.3555], ["Ga", 0.0073, 0.508, 0.9975], ["Ga", 0.1754, 0.8368, 0.0001], ["Ga", 0.0049, 0.0046, 0.9985], ["Ga", 0.1718, 0.3342, 0.9985], ["Ga", 0.3332, 0.6628, 0.0046], ["Ga", 0.3465, 0.1688, 0.9988], ["Ga", 0.5011, 0.5015, 0.0023], ["Ga", 0.6732, 0.8332, 0.0021], ["Ga", 0.5005, 0.9957, 0.9991], ["Ga", 0.6731, 0.3338, 0.0048], ["Ga", 0.8358, 0.6604, 0.9992], ["Ga", 0.8294, 0.1625, 0.9975], ["N", 0.1674, 0.6691, 0.0163], ["N", 0.3393, 0.0026, 0.0147], ["N", 0.1753, 0.1671, 0.0127], ["N", 0.3336, 0.4948, 0.0161], ["N", 0.5043, 0.8311, 0.0144], ["N", 0.5033, 0.336, 0.015], ["N", 0.6715, 0.6655, 0.0154], ["N", 0.8389, 0.0029, 0.0142], ["N", 0.6667, 0.1604, 0.0148], ["N", 0.8425, 0.5024, 0.0153], ["N", 0.0024, 0.834, 0.0113], ["N", 0.0004, 0.3331, 0.0105], ["Ga", 0.1654, 0.6666, 0.0583], ["Ga", 0.3343, 0.0005, 0.0576], ["Ga", 0.1683, 0.1668, 0.0567], ["Ga", 0.3329, 0.4984, 0.0586], ["Ga", 0.5009, 0.8338, 0.0579], ["Ga", 0.4994, 0.3332, 0.0582], ["Ga", 0.6677, 0.6664, 0.0581], ["Ga", 0.8348, 0.0013, 0.0575], ["Ga", 0.6668, 0.1645, 0.0578], ["Ga", 0.836, 0.5017, 0.0581], ["Ga", 0.0003, 0.8335, 0.0565], ["Ga", 0.9998, 0.3337, 0.056], ["N", 0.0, 0.5, 0.0719], ["N", 0.1667, 0.8333, 0.0719], ["N", 0.0, 0.0, 0.0719], ["N", 0.1667, 0.3333, 0.0719], ["N", 0.3333, 0.6667, 0.0719], ["N", 0.3333, 0.1667, 0.0719], ["N", 0.5, 0.5, 0.0719], ["N", 0.6667, 0.8333, 0.0719], ["N", 0.5, 0.0, 0.0719], ["N", 0.6667, 0.3333, 0.0719], ["N", 0.8333, 0.6667, 0.0719], ["N", 0.8333, 0.1667, 0.0719], ["Ga", 0.0, 0.5, 0.1154], ["Ga", 0.1667, 0.8333, 0.1154], ["Ga", 0.0, 0.0, 0.1154], ["Ga", 0.1667, 0.3333, 0.1154], ["Ga", 0.3333, 0.6667, 0.1154], ["Ga", 0.3333, 0.1667, 0.1154], ["Ga", 0.5, 0.5, 0.1154], ["Ga", 0.6667, 0.8333, 0.1154], ["Ga", 0.5, 0.0, 0.1154], ["Ga", 0.6667, 0.3333, 0.1154], ["Ga", 0.8333, 0.6667, 0.1154], ["Ga", 0.8333, 0.1667, 0.1154], ["N", 0.1667, 0.6667, 0.1296], ["N", 0.3333, 1.0, 0.1296], ["N", 0.1667, 0.1667, 0.1296], ["N", 0.3333, 0.5, 0.1296], ["N", 0.5, 0.8333, 0.1296], ["N", 0.5, 0.3333, 0.1296], ["N", 0.6667, 0.6667, 0.1296], ["N", 0.8333, 1.0, 0.1296], ["N", 0.6667, 0.1667, 0.1296], ["N", 0.8333, 0.5, 0.1296], ["N", 0.0, 0.8333, 0.1296], ["N", 1.0, 0.3333, 0.1296], ["Ga", 0.1667, 0.6667, 0.173], ["Ga", 0.3333, 1.0, 0.173], ["Ga", 0.1667, 0.1667, 0.173], ["Ga", 0.3333, 0.5, 0.173], ["Ga", 0.5, 0.8333, 0.173], ["Ga", 0.5, 0.3333, 0.173], ["Ga", 0.6667, 0.6667, 0.173], ["Ga", 0.8333, 1.0, 0.173], ["Ga", 0.6667, 0.1667, 0.173], ["Ga", 0.8333, 0.5, 0.173], ["Ga", 0.0, 0.8333, 0.173], ["Ga", 1.0, 0.3333, 0.173], ["N", 0.0, 0.5, 0.1873], ["N", 0.1667, 0.8333, 0.1873], ["N", 0.0, 0.0, 0.1873], ["N", 0.1667, 0.3333, 0.1873], ["N", 0.3333, 0.6667, 0.1873], ["N", 0.3333, 0.1667, 0.1873], ["N", 0.5, 0.5, 0.1873], ["N", 0.6667, 0.8333, 0.1873], ["N", 0.5, 0.0, 0.1873], ["N", 0.6667, 0.3333, 0.1873], ["N", 0.8333, 0.6667, 0.1873], ["N", 0.8333, 0.1667, 0.1873], ["Ga", 0.0, 0.5, 0.2307], ["Ga", 0.1667, 0.8333, 0.2307], ["Ga", 0.0, 0.0, 0.2307], ["Ga", 0.1667, 0.3333, 0.2307], ["Ga", 0.3333, 0.6667, 0.2307], ["Ga", 0.3333, 0.1667, 0.2307], ["Ga", 0.5, 0.5, 0.2307], ["Ga", 0.6667, 0.8333, 0.2307], ["Ga", 0.5, 0.0, 0.2307], ["Ga", 0.6667, 0.3333, 0.2307], ["Ga", 0.8333, 0.6667, 0.2307], ["Ga", 0.8333, 0.1667, 0.2307], ["N", 0.1667, 0.6667, 0.2449], ["N", 0.3333, 1.0, 0.2449], ["N", 0.1667, 0.1667, 0.2449], ["N", 0.3333, 0.5, 0.2449], ["N", 0.5, 0.8333, 0.2449], ["N", 0.5, 0.3333, 0.2449], ["N", 0.6667, 0.6667, 0.2449], ["N", 0.8333, 1.0, 0.2449], ["N", 0.6667, 0.1667, 0.2449], ["N", 0.8333, 0.5, 0.2449], ["N", 0.0, 0.8333, 0.2449], ["N", 1.0, 0.3333, 0.2449], ["H", 0.3333, 1.0, 0.2676], ["H", 0.1667, 0.1667, 0.2676], ["H", 0.3333, 0.5, 0.2676], ["H", 0.5, 0.8333, 0.2676], ["H", 0.6667, 0.6667, 0.2676], ["H", 0.6667, 0.1667, 0.2676], ["H", 0.8333, 0.5, 0.2676], ["H", 0.0, 0.8333, 0.2676], ["H", 1.0, 0.3333, 0.2676], ["Be", 0.8684, 0.3936, 0.7311], ["O", 0.6857, 0.3351, 0.9655], ["Be", 0.3581, 0.9722, 0.7724], ["Be", 0.5905, 0.4176, 0.8902], ["O", 0.7506, 0.9699, 0.8545], ["Be", 0.7656, 0.2858, 0.9086], ["O", 0.5048, 0.2242, 0.7233], ["O", 0.6095, 0.015, 0.8121], ["O", 0.8221, 0.4394, 0.9183], ["Be", 0.9872, 0.5154, 0.925], ["O", 0.2734, 0.613, 0.9669], ["Be", 0.328, 0.7243, 0.8875], ["Be", 0.2325, 0.9213, 0.8843], ["O", 0.1545, 0.5445, 0.7945], ["Be", 0.1021, 0.6572, 0.871], ["O", 0.4977, 0.3265, 0.7769], ["O", 0.2317, 0.9757, 0.7589], ["O", 0.2454, 0.801, 0.8674], ["O", 0.2222, 0.0384, 0.7076], ["O", 0.6892, 0.9592, 0.7577], ["O", 0.1951, 0.3255, 0.9575], ["O", 0.0273, 0.1794, 0.7047], ["O", 0.7209, 0.3111, 0.6652], ["Be", 0.0165, 0.6823, 0.6666], ["O", 0.0503, 0.5286, 0.8511], ["Be", 0.2917, 0.5227, 0.8035], ["O", 0.9582, 0.0483, 0.8968], ["O", 0.3476, 0.9988, 0.9108], ["Be", 0.2914, 0.7092, 0.787], ["O", 0.3222, 0.4856, 0.8355], ["Be", 0.2605, 0.093, 0.8218], ["O", 0.4633, 0.5306, 0.6641], ["Be", 0.1268, 0.8807, 0.7885], ["O", 0.7238, 0.8045, 0.8957], ["O", 0.1354, 0.9739, 0.8738], ["Be", 0.1891, 0.6887, 0.9526], ["Be", 0.4462, 0.6522, 0.8422], ["O", 0.9542, 0.2888, 0.831], ["Be", 0.1409, 0.1788, 0.9443], ["Be", 0.6686, 0.6595, 0.9571], ["Be", 0.0077, 0.4532, 0.8206], ["O", 0.7266, 0.5587, 0.8808], ["O", 0.1902, 0.4361, 0.7256], ["Be", 0.2757, 0.3305, 0.8401], ["Zr", 0.4186, 0.9014, 0.8338], ["Be", 0.7578, 0.7997, 0.7172], ["Be", 0.8262, 0.7211, 0.7816], ["O", 0.458, 0.9454, 0.6621], ["Be", 0.9696, 0.8445, 0.7475], ["Be", 0.7447, 0.8673, 0.769], ["Be", 0.7242, 0.6946, 0.8709], ["O", 0.0547, 0.4125, 0.9177], ["Be", 0.3593, 0.3291, 0.7874], ["O", 0.6457, 0.1038, 0.7097], ["Zr", 0.0682, 0.3763, 0.8728], ["O", 0.3113, 0.868, 0.7089], ["Be", 0.2936, 0.8047, 0.674], ["Be", 0.9548, 0.0589, 0.7259], ["Be", 0.1158, 0.0938, 0.8889], ["O", 0.0315, 0.7813, 0.7216], ["O", 0.4975, 0.973, 0.9585], ["O", 0.3826, 0.4338, 0.9107], ["O", 0.8403, 0.2562, 0.8832], ["Be", 0.5042, 0.1953, 0.8498], ["Be", 0.9183, 0.072, 0.6809], ["Be", 0.7353, 0.4647, 0.9448], ["Be", 0.7922, 0.6149, 0.6911], ["O", 0.8263, 0.1268, 0.6639], ["Be", 0.6666, 0.9676, 0.7214], ["Be", 0.0269, 0.538, 0.7785], ["O", 0.7847, 0.11, 0.9572], ["O", 0.6124, 0.6773, 0.8432], ["O", 0.8415, 0.5238, 0.7087], ["Zr", 0.2634, 0.5118, 0.9292], ["Be", 0.9715, 0.6282, 0.7273], ["O", 0.7946, 0.7801, 0.7495], ["O", 0.0291, 0.5702, 0.958], ["O", 0.165, 0.8088, 0.6606], ["Zr", 0.695, 0.3833, 0.7922], ["Be", 0.6579, 0.6561, 0.8125], ["O", 0.9049, 0.3333, 0.7028], ["Be", 0.3194, 0.5264, 0.6705], ["O", 0.2509, 0.5571, 0.8851], ["O", 0.6918, 0.6665, 0.6987], ["Be", 0.5925, 0.6671, 0.6758], ["O", 0.0116, 0.0453, 0.9576], ["Be", 0.8554, 0.5625, 0.8952], ["Be", 0.0391, 0.9111, 0.8457], ["Be", 0.8505, 0.9325, 0.8754], ["Be", 0.356, 0.8889, 0.94], ["O", 0.3041, 0.6987, 0.7511], ["O", 0.7493, 0.8134, 0.8003], ["O", 0.2211, 0.8396, 0.9607], ["O", 0.649, 0.9693, 0.9126], ["O", 0.6221, 0.8058, 0.6606], ["O", 0.324, 0.1404, 0.6617], ["Be", 0.8675, 0.4296, 0.682], ["O", 0.4719, 0.7843, 0.868], ["O", 0.3972, 0.1745, 0.958], ["Be", 0.5583, 0.2559, 0.9445], ["Be", 0.1887, 0.8948, 0.7241], ["O", 0.0218, 0.5354, 0.744], ["Be", 0.7698, 0.2019, 0.6862], ["O", 0.2226, 0.1571, 0.9171], ["Be", 0.1809, 0.5547, 0.7411], ["O", 0.5106, 0.5438, 0.961], ["Be", 0.6217, 0.8688, 0.8852], ["O", 0.4036, 0.7149, 0.8121], ["O", 0.1193, 0.9582, 0.8165], ["O", 0.2863, 0.2416, 0.8156], ["Be", 0.6074, 0.0044, 0.7778], ["Be", 0.4803, 0.4434, 0.9351], ["O", 0.5246, 0.8288, 0.7104], ["Be", 0.1706, 0.0711, 0.678], ["O", 0.9982, 0.535, 0.6626], ["Zr", 0.8191, 0.9708, 0.9323], ["O", 0.0249, 0.0262, 0.6633], ["Be", 0.7533, 0.8514, 0.8339], ["O", 0.7802, 0.6156, 0.9589], ["O", 0.3267, 0.4484, 0.7779], ["O", 0.0145, 0.6421, 0.8983], ["O", 0.2858, 0.2506, 0.7454], ["O", 0.8768, 0.8377, 0.8519], ["O", 0.509, 0.0447, 0.7614], ["Be", 0.08, 0.3352, 0.6997], ["Be", 0.3298, 0.2955, 0.8913], ["O", 0.7107, 0.8132, 0.9618], ["O", 0.8752, 0.6793, 0.6619], ["Be", 0.5059, 0.0757, 0.8986], ["Zr", 0.4253, 0.0811, 0.6923], ["Zr", 0.7519, 0.1577, 0.8441], ["O", 0.4654, 0.2904, 0.8742], ["O", 0.6149, 0.179, 0.921], ["O", 0.8098, 0.9569, 0.709], ["O", 0.6571, 0.2813, 0.8309], ["O", 0.7423, 0.3097, 0.7536], ["O", 0.3372, 0.6838, 0.6654], ["O", 0.5463, 0.0755, 0.8665], ["O", 0.0272, 0.0081, 0.7463], ["Be", 0.6344, 0.0567, 0.9397], ["Be", 0.1888, 0.086, 0.7416], ["Be", 0.5109, 0.8324, 0.6757], ["O", 0.5831, 0.3981, 0.9256], ["Be", 0.2611, 0.3798, 0.7476], ["Be", 0.3928, 0.8021, 0.7271], ["O", 0.3837, 0.074, 0.8306], ["O", 0.1918, 0.2612, 0.8702], ["O", 0.3102, 0.7413, 0.9221], ["O", 0.7141, 0.5757, 0.796], ["Be", 0.6118, 0.1749, 0.7384], ["O", 0.9055, 0.4737, 0.7993], ["Be", 0.3122, 0.0977, 0.9302], ["O", 0.286, 0.8484, 0.7959], ["O", 0.9811, 0.7673, 0.7771], ["O", 0.1764, 0.392, 0.6661], ["Be", 0.4361, 0.2724, 0.7463]]}, "structure_after_r2scan": {"lattice_angstrom": [[9.567, 5.524, 0.0], [-9.567, 5.524, 0.0], [0.0, 0.0, 45.028]], "sites_fractional": [["Ga", 0.9989, 0.5011, 0.6231], ["Ga", 0.1661, 0.8348, 0.6198], ["Ga", 0.0008, 0.0021, 0.6231], ["Ga", 0.1602, 0.3369, 0.6263], ["Ga", 0.3312, 0.67, 0.6218], ["Ga", 0.3325, 0.1686, 0.6213], ["Ga", 0.4917, 0.5002, 0.624], ["Ga", 0.6629, 0.8327, 0.6215], ["Ga", 0.4945, 0.9949, 0.6215], ["Ga", 0.6749, 0.3316, 0.6259], ["Ga", 0.8332, 0.6673, 0.6217], ["Ga", 0.8285, 0.1607, 0.6242], ["N", 0.1651, 0.6658, 0.6075], ["N", 0.3324, 0.0018, 0.6075], ["N", 0.167, 0.174, 0.6094], ["N", 0.3271, 0.5, 0.6088], ["N", 0.4966, 0.8322, 0.6071], ["N", 0.505, 0.3371, 0.6115], ["N", 0.6634, 0.6636, 0.6095], ["N", 0.8321, 0.997, 0.6087], ["N", 0.6625, 0.1617, 0.6093], ["N", 0.8312, 0.499, 0.6084], ["N", 0.9995, 0.8362, 0.6079], ["N", 0.9939, 0.3312, 0.61], ["Ga", 0.1663, 0.6657, 0.5648], ["Ga", 0.3336, 0.0003, 0.5646], ["Ga", 0.1664, 0.1685, 0.5659], ["Ga", 0.3318, 0.4994, 0.5657], ["Ga", 0.4994, 0.8331, 0.5645], ["Ga", 0.5022, 0.3348, 0.5666], ["Ga", 0.6662, 0.6659, 0.5657], ["Ga", 0.8335, 1.0, 0.5656], ["Ga", 0.6666, 0.1665, 0.5659], ["Ga", 0.8328, 0.4993, 0.5656], ["Ga", 0.9996, 0.8341, 0.565], ["Ga", 0.9997, 0.333, 0.5663], ["N", 0.0, 0.5, 0.5512], ["N", 0.1667, 0.8333, 0.5512], ["N", 0.0, 0.0, 0.5512], ["N", 0.1667, 0.3333, 0.5512], ["N", 0.3333, 0.6667, 0.5512], ["N", 0.3333, 0.1667, 0.5512], ["N", 0.5, 0.5, 0.5512], ["N", 0.6667, 0.8333, 0.5512], ["N", 0.5, 0.0, 0.5512], ["N", 0.6667, 0.3333, 0.5512], ["N", 0.8333, 0.6667, 0.5512], ["N", 0.8333, 0.1667, 0.5512], ["Ga", 0.0, 0.5, 0.5078], ["Ga", 0.1667, 0.8333, 0.5078], ["Ga", 0.0, 0.0, 0.5078], ["Ga", 0.1667, 0.3333, 0.5078], ["Ga", 0.3333, 0.6667, 0.5078], ["Ga", 0.3333, 0.1667, 0.5078], ["Ga", 0.5, 0.5, 0.5078], ["Ga", 0.6667, 0.8333, 0.5078], ["Ga", 0.5, 0.0, 0.5078], ["Ga", 0.6667, 0.3333, 0.5078], ["Ga", 0.8333, 0.6667, 0.5078], ["Ga", 0.8333, 0.1667, 0.5078], ["N", 0.1667, 0.6667, 0.4935], ["N", 0.3333, 1.0, 0.4935], ["N", 0.1667, 0.1667, 0.4935], ["N", 0.3333, 0.5, 0.4935], ["N", 0.5, 0.8333, 0.4935], ["N", 0.5, 0.3333, 0.4935], ["N", 0.6667, 0.6667, 0.4935], ["N", 0.8333, 1.0, 0.4935], ["N", 0.6667, 0.1667, 0.4935], ["N", 0.8333, 0.5, 0.4935], ["N", 0.0, 0.8333, 0.4935], ["N", 1.0, 0.3333, 0.4935], ["Ga", 0.1667, 0.6667, 0.4501], ["Ga", 0.3333, 1.0, 0.4501], ["Ga", 0.1667, 0.1667, 0.4501], ["Ga", 0.3333, 0.5, 0.4501], ["Ga", 0.5, 0.8333, 0.4501], ["Ga", 0.5, 0.3333, 0.4501], ["Ga", 0.6667, 0.6667, 0.4501], ["Ga", 0.8333, 1.0, 0.4501], ["Ga", 0.6667, 0.1667, 0.4501], ["Ga", 0.8333, 0.5, 0.4501], ["Ga", 0.0, 0.8333, 0.4501], ["Ga", 1.0, 0.3333, 0.4501], ["N", 0.0, 0.5, 0.4359], ["N", 0.1667, 0.8333, 0.4359], ["N", 0.0, 0.0, 0.4359], ["N", 0.1667, 0.3333, 0.4359], ["N", 0.3333, 0.6667, 0.4359], ["N", 0.3333, 0.1667, 0.4359], ["N", 0.5, 0.5, 0.4359], ["N", 0.6667, 0.8333, 0.4359], ["N", 0.5, 0.0, 0.4359], ["N", 0.6667, 0.3333, 0.4359], ["N", 0.8333, 0.6667, 0.4359], ["N", 0.8333, 0.1667, 0.4359], ["Ga", 0.0, 0.5, 0.3924], ["Ga", 0.1667, 0.8333, 0.3924], ["Ga", 0.0, 0.0, 0.3924], ["Ga", 0.1667, 0.3333, 0.3924], ["Ga", 0.3333, 0.6667, 0.3924], ["Ga", 0.3333, 0.1667, 0.3924], ["Ga", 0.5, 0.5, 0.3924], ["Ga", 0.6667, 0.8333, 0.3924], ["Ga", 0.5, 0.0, 0.3924], ["Ga", 0.6667, 0.3333, 0.3924], ["Ga", 0.8333, 0.6667, 0.3924], ["Ga", 0.8333, 0.1667, 0.3924], ["N", 0.1667, 0.6667, 0.3782], ["N", 0.3333, 1.0, 0.3782], ["N", 0.1667, 0.1667, 0.3782], ["N", 0.3333, 0.5, 0.3782], ["N", 0.5, 0.8333, 0.3782], ["N", 0.5, 0.3333, 0.3782], ["N", 0.6667, 0.6667, 0.3782], ["N", 0.8333, 1.0, 0.3782], ["N", 0.6667, 0.1667, 0.3782], ["N", 0.8333, 0.5, 0.3782], ["N", 0.0, 0.8333, 0.3782], ["N", 1.0, 0.3333, 0.3782], ["H", 0.3333, 1.0, 0.3555], ["H", 0.1667, 0.1667, 0.3555], ["H", 0.3333, 0.5, 0.3555], ["H", 0.5, 0.8333, 0.3555], ["H", 0.6667, 0.6667, 0.3555], ["H", 0.6667, 0.1667, 0.3555], ["H", 0.8333, 0.5, 0.3555], ["H", 0.0, 0.8333, 0.3555], ["H", 1.0, 0.3333, 0.3555], ["Ga", 0.0063, 0.5089, 0.9975], ["Ga", 0.1736, 0.8376, 0.0003], ["Ga", 0.0027, 0.0055, 0.9985], ["Ga", 0.1702, 0.3348, 0.9985], ["Ga", 0.3318, 0.663, 0.0043], ["Ga", 0.3448, 0.1693, 0.999], ["Ga", 0.4996, 0.5021, 0.0024], ["Ga", 0.6719, 0.8337, 0.0021], ["Ga", 0.499, 0.9963, 0.9992], ["Ga", 0.6716, 0.3343, 0.0048], ["Ga", 0.8342, 0.6608, 0.9991], ["Ga", 0.8277, 0.1632, 0.9974], ["N", 0.1665, 0.6699, 0.0163], ["N", 0.3383, 0.0035, 0.0148], ["N", 0.1739, 0.1678, 0.0128], ["N", 0.3322, 0.4954, 0.016], ["N", 0.503, 0.8315, 0.0143], ["N", 0.5021, 0.3366, 0.0151], ["N", 0.6704, 0.666, 0.0154], ["N", 0.8372, 0.0037, 0.0142], ["N", 0.6654, 0.1613, 0.0149], ["N", 0.8413, 0.5029, 0.0153], ["N", 0.0007, 0.8349, 0.0114], ["N", 0.9991, 0.3337, 0.0107], ["Ga", 0.1652, 0.6667, 0.0583], ["Ga", 0.3342, 0.0007, 0.0576], ["Ga", 0.1682, 0.167, 0.0567], ["Ga", 0.3327, 0.4985, 0.0585], ["Ga", 0.5007, 0.8338, 0.0578], ["Ga", 0.4991, 0.3333, 0.0581], ["Ga", 0.6675, 0.6665, 0.0582], ["Ga", 0.8345, 0.0014, 0.0574], ["Ga", 0.6666, 0.1646, 0.0577], ["Ga", 0.8359, 0.5018, 0.0579], ["Ga", 0.9999, 0.8336, 0.0564], ["Ga", 0.9995, 0.3337, 0.0559], ["N", 0.0, 0.5, 0.0719], ["N", 0.1667, 0.8333, 0.0719], ["N", 0.0, 0.0, 0.0719], ["N", 0.1667, 0.3333, 0.0719], ["N", 0.3333, 0.6667, 0.0719], ["N", 0.3333, 0.1667, 0.0719], ["N", 0.5, 0.5, 0.0719], ["N", 0.6667, 0.8333, 0.0719], ["N", 0.5, 0.0, 0.0719], ["N", 0.6667, 0.3333, 0.0719], ["N", 0.8333, 0.6667, 0.0719], ["N", 0.8333, 0.1667, 0.0719], ["Ga", 0.0, 0.5, 0.1154], ["Ga", 0.1667, 0.8333, 0.1154], ["Ga", 0.0, 0.0, 0.1154], ["Ga", 0.1667, 0.3333, 0.1154], ["Ga", 0.3333, 0.6667, 0.1154], ["Ga", 0.3333, 0.1667, 0.1154], ["Ga", 0.5, 0.5, 0.1154], ["Ga", 0.6667, 0.8333, 0.1154], ["Ga", 0.5, 0.0, 0.1154], ["Ga", 0.6667, 0.3333, 0.1154], ["Ga", 0.8333, 0.6667, 0.1154], ["Ga", 0.8333, 0.1667, 0.1154], ["N", 0.1667, 0.6667, 0.1296], ["N", 0.3333, 1.0, 0.1296], ["N", 0.1667, 0.1667, 0.1296], ["N", 0.3333, 0.5, 0.1296], ["N", 0.5, 0.8333, 0.1296], ["N", 0.5, 0.3333, 0.1296], ["N", 0.6667, 0.6667, 0.1296], ["N", 0.8333, 1.0, 0.1296], ["N", 0.6667, 0.1667, 0.1296], ["N", 0.8333, 0.5, 0.1296], ["N", 0.0, 0.8333, 0.1296], ["N", 1.0, 0.3333, 0.1296], ["Ga", 0.1667, 0.6667, 0.173], ["Ga", 0.3333, 1.0, 0.173], ["Ga", 0.1667, 0.1667, 0.173], ["Ga", 0.3333, 0.5, 0.173], ["Ga", 0.5, 0.8333, 0.173], ["Ga", 0.5, 0.3333, 0.173], ["Ga", 0.6667, 0.6667, 0.173], ["Ga", 0.8333, 1.0, 0.173], ["Ga", 0.6667, 0.1667, 0.173], ["Ga", 0.8333, 0.5, 0.173], ["Ga", 0.0, 0.8333, 0.173], ["Ga", 1.0, 0.3333, 0.173], ["N", 0.0, 0.5, 0.1873], ["N", 0.1667, 0.8333, 0.1873], ["N", 0.0, 0.0, 0.1873], ["N", 0.1667, 0.3333, 0.1873], ["N", 0.3333, 0.6667, 0.1873], ["N", 0.3333, 0.1667, 0.1873], ["N", 0.5, 0.5, 0.1873], ["N", 0.6667, 0.8333, 0.1873], ["N", 0.5, 0.0, 0.1873], ["N", 0.6667, 0.3333, 0.1873], ["N", 0.8333, 0.6667, 0.1873], ["N", 0.8333, 0.1667, 0.1873], ["Ga", 0.0, 0.5, 0.2307], ["Ga", 0.1667, 0.8333, 0.2307], ["Ga", 0.0, 0.0, 0.2307], ["Ga", 0.1667, 0.3333, 0.2307], ["Ga", 0.3333, 0.6667, 0.2307], ["Ga", 0.3333, 0.1667, 0.2307], ["Ga", 0.5, 0.5, 0.2307], ["Ga", 0.6667, 0.8333, 0.2307], ["Ga", 0.5, 0.0, 0.2307], ["Ga", 0.6667, 0.3333, 0.2307], ["Ga", 0.8333, 0.6667, 0.2307], ["Ga", 0.8333, 0.1667, 0.2307], ["N", 0.1667, 0.6667, 0.2449], ["N", 0.3333, 1.0, 0.2449], ["N", 0.1667, 0.1667, 0.2449], ["N", 0.3333, 0.5, 0.2449], ["N", 0.5, 0.8333, 0.2449], ["N", 0.5, 0.3333, 0.2449], ["N", 0.6667, 0.6667, 0.2449], ["N", 0.8333, 1.0, 0.2449], ["N", 0.6667, 0.1667, 0.2449], ["N", 0.8333, 0.5, 0.2449], ["N", 0.0, 0.8333, 0.2449], ["N", 1.0, 0.3333, 0.2449], ["H", 0.3333, 1.0, 0.2676], ["H", 0.1667, 0.1667, 0.2676], ["H", 0.3333, 0.5, 0.2676], ["H", 0.5, 0.8333, 0.2676], ["H", 0.6667, 0.6667, 0.2676], ["H", 0.6667, 0.1667, 0.2676], ["H", 0.8333, 0.5, 0.2676], ["H", 0.0, 0.8333, 0.2676], ["H", 1.0, 0.3333, 0.2676], ["Be", 0.8621, 0.3944, 0.7317], ["O", 0.6809, 0.336, 0.9654], ["Be", 0.35, 0.9731, 0.7726], ["Be", 0.584, 0.4182, 0.8903], ["O", 0.7434, 0.9719, 0.8549], ["Be", 0.7619, 0.2864, 0.9089], ["O", 0.4972, 0.2261, 0.7234], ["O", 0.6038, 0.0171, 0.812], ["O", 0.8176, 0.4405, 0.9183], ["Be", 0.9829, 0.5183, 0.9252], ["O", 0.271, 0.6148, 0.9667], ["Be", 0.323, 0.7285, 0.8877], ["Be", 0.2278, 0.9243, 0.8843], ["O", 0.1471, 0.5478, 0.7948], ["Be", 0.0962, 0.6617, 0.8714], ["O", 0.4892, 0.3276, 0.777], ["O", 0.2215, 0.9749, 0.7593], ["O", 0.2406, 0.8039, 0.8677], ["O", 0.2144, 0.0388, 0.7079], ["O", 0.6845, 0.966, 0.7578], ["O", 0.1918, 0.327, 0.9575], ["O", 0.0186, 0.1806, 0.7053], ["O", 0.7184, 0.3141, 0.6653], ["Be", 0.0119, 0.6847, 0.6668], ["O", 0.0429, 0.5332, 0.8514], ["Be", 0.2837, 0.5243, 0.804], ["O", 0.9519, 0.048, 0.8969], ["O", 0.3428, 0.0021, 0.9107], ["Be", 0.288, 0.712, 0.7873], ["O", 0.3093, 0.4838, 0.8362], ["Be", 0.2548, 0.0945, 0.822], ["O", 0.4576, 0.5307, 0.664], ["Be", 0.1104, 0.8883, 0.7875], ["O", 0.7175, 0.8053, 0.8958], ["O", 0.1301, 0.9763, 0.8736], ["Be", 0.1866, 0.6912, 0.9527], ["Be", 0.4376, 0.6521, 0.8427], ["O", 0.9489, 0.2935, 0.8311], ["Be", 0.1359, 0.1799, 0.9444], ["Be", 0.6653, 0.6599, 0.9571], ["Be", 0.0002, 0.4567, 0.821], ["O", 0.7203, 0.5594, 0.8812], ["O", 0.1801, 0.4362, 0.7265], ["Be", 0.2657, 0.3295, 0.8403], ["Zr", 0.414, 0.9032, 0.8339], ["Be", 0.7457, 0.8001, 0.7171], ["Be", 0.813, 0.7213, 0.7814], ["O", 0.4531, 0.9463, 0.6625], ["Be", 0.9572, 0.8448, 0.747], ["Be", 0.7341, 0.8696, 0.7692], ["Be", 0.7121, 0.6919, 0.8714], ["O", 0.0497, 0.4143, 0.9178], ["Be", 0.3533, 0.3322, 0.7882], ["O", 0.6398, 0.1071, 0.7097], ["Zr", 0.0632, 0.3811, 0.8724], ["O", 0.3036, 0.8678, 0.7093], ["Be", 0.2881, 0.8052, 0.6743], ["Be", 0.9453, 0.0589, 0.726], ["Be", 0.1095, 0.0952, 0.8889], ["O", 0.0216, 0.7825, 0.7216], ["O", 0.493, 0.9754, 0.9586], ["O", 0.3782, 0.4359, 0.9106], ["O", 0.8355, 0.2568, 0.8835], ["Be", 0.4975, 0.1965, 0.8499], ["Be", 0.9134, 0.0748, 0.681], ["Be", 0.7306, 0.4658, 0.9448], ["Be", 0.787, 0.6176, 0.6911], ["O", 0.8222, 0.1297, 0.664], ["Be", 0.6603, 0.9718, 0.7215], ["Be", 0.0194, 0.5418, 0.779], ["O", 0.7799, 0.1113, 0.9573], ["O", 0.6033, 0.6757, 0.8439], ["O", 0.8354, 0.5259, 0.7086], ["Zr", 0.2589, 0.5143, 0.9289], ["Be", 0.9634, 0.6297, 0.7275], ["O", 0.7816, 0.7812, 0.7495], ["O", 0.0264, 0.5725, 0.9581], ["O", 0.1603, 0.8102, 0.6607], ["Zr", 0.6868, 0.3857, 0.7924], ["Be", 0.6477, 0.6579, 0.8128], ["O", 0.9, 0.3359, 0.7033], ["Be", 0.3133, 0.5264, 0.6705], ["O", 0.2445, 0.5613, 0.8852], ["O", 0.6842, 0.666, 0.6988], ["Be", 0.5863, 0.6665, 0.6756], ["O", 0.0068, 0.0468, 0.9578], ["Be", 0.85, 0.564, 0.8955], ["Be", 0.0325, 0.914, 0.8457], ["Be", 0.8439, 0.9328, 0.8756], ["Be", 0.3514, 0.8915, 0.9401], ["O", 0.2985, 0.6995, 0.7514], ["O", 0.7383, 0.8156, 0.8004], ["O", 0.2172, 0.8415, 0.9609], ["O", 0.6427, 0.97, 0.9129], ["O", 0.6163, 0.8059, 0.6608], ["O", 0.3194, 0.141, 0.6618], ["Be", 0.8631, 0.4325, 0.6822], ["O", 0.4661, 0.7864, 0.8683], ["O", 0.3928, 0.1765, 0.958], ["Be", 0.5536, 0.2566, 0.9446], ["Be", 0.1797, 0.8947, 0.7241], ["O", 0.0143, 0.5385, 0.7445], ["Be", 0.7646, 0.2048, 0.6861], ["O", 0.2167, 0.1584, 0.9172], ["Be", 0.1735, 0.5562, 0.7419], ["O", 0.5077, 0.5442, 0.9612], ["Be", 0.6162, 0.8718, 0.885], ["O", 0.3971, 0.7119, 0.8125], ["O", 0.1119, 0.9613, 0.8164], ["O", 0.2797, 0.2427, 0.816], ["Be", 0.6007, 0.0094, 0.7778], ["Be", 0.474, 0.4428, 0.9353], ["O", 0.5189, 0.8313, 0.7107], ["Be", 0.1665, 0.0731, 0.678], ["O", 0.9945, 0.5377, 0.663], ["Zr", 0.8134, 0.9719, 0.9322], ["O", 0.0213, 0.0302, 0.6635], ["Be", 0.7486, 0.8563, 0.834], ["O", 0.7767, 0.616, 0.959], ["O", 0.3174, 0.4479, 0.7785], ["O", 0.0089, 0.6458, 0.8987], ["O", 0.277, 0.2512, 0.7451], ["O", 0.8712, 0.8423, 0.8515], ["O", 0.5011, 0.0476, 0.7612], ["Be", 0.0703, 0.3363, 0.7006], ["Be", 0.3243, 0.2974, 0.8911], ["O", 0.7073, 0.8135, 0.9619], ["O", 0.8703, 0.6812, 0.662], ["Be", 0.5011, 0.0787, 0.8986], ["Zr", 0.419, 0.0817, 0.6928], ["Zr", 0.7468, 0.1613, 0.8441], ["O", 0.4594, 0.2915, 0.8743], ["O", 0.6105, 0.1807, 0.921], ["O", 0.8016, 0.9577, 0.7088], ["O", 0.6497, 0.2831, 0.831], ["O", 0.7357, 0.3115, 0.7538], ["O", 0.332, 0.6844, 0.6657], ["O", 0.5414, 0.0771, 0.8666], ["O", 0.0177, 0.0084, 0.7465], ["Be", 0.6295, 0.0582, 0.9398], ["Be", 0.1795, 0.0871, 0.7413], ["Be", 0.5063, 0.8341, 0.676], ["O", 0.5776, 0.3987, 0.9256], ["Be", 0.2524, 0.3803, 0.7481], ["Be", 0.3857, 0.8027, 0.7273], ["O", 0.3769, 0.075, 0.831], ["O", 0.1844, 0.2622, 0.8707], ["O", 0.3053, 0.7445, 0.9223], ["O", 0.7036, 0.5776, 0.7962], ["Be", 0.6051, 0.1783, 0.7384], ["O", 0.8974, 0.4767, 0.7998], ["Be", 0.3069, 0.0999, 0.9302], ["O", 0.2882, 0.8521, 0.7962], ["O", 0.9682, 0.7693, 0.7769], ["O", 0.171, 0.3924, 0.6661], ["Be", 0.4279, 0.2753, 0.7462]]}, "definitions": "The barrier for holes is the channel's valence edge less the insulator's, and that for electrons is the insulator's conduction edge less the channel's. By our own rule, the glass's valence edge passes over one filled level for every 20 anions, which in oxides usually puts it 0.2 to 0.7 eV under the highest, and with nitrogen can put it further. Its conduction edge passes over up to as many empty levels that are spread over fewer than ten atoms.", "run_times": ["r²SCAN and HSE06 on the channel's crystal (4 atoms): 11 s on 16 vCPUs (Intel Xeon).", "melt, quench and vibrations of the glass with PET-MAD, 6 runs (141 atoms): 2,813 to 4,764 s each on 4 vCPUs (AMD EPYC).", "r²SCAN relaxation of the glass in the DFT code, 6 runs (141 atoms): 96 to 371 s each on 16 vCPUs (AMD EPYC, Intel Xeon).", "levels of the glass in the DFT code, once with HSE06 and twice with dielectric-dependent PBE0, 6 runs (141 atoms): 132 to 295 s each on 16 vCPUs (AMD EPYC, Intel Xeon).", "melt and quench of the insulator on the channel with PET-MAD, 10 runs (324 atoms): 792 to 4,879 s each on 16 vCPUs (AMD EPYC, Intel Xeon).", "r²SCAN relaxation of the stack in the DFT code, 10 runs (414 atoms): 320 to 986 s each on 16 vCPUs (AMD EPYC, Intel Xeon)."]}